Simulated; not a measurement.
{"molecule": "Ru(dmbd)(CO)", "what": "The cross section and rate for the ionisation of carbonyl(2,3-dimethylbutadiene)ruthenium by electrons, with its polarisability, in the gas", "formula": "C7H10ORu", "ligands": {"dmbd": "2,3-dimethylbutadiene", "CO": "carbonyl"}, "about": "Each species is calculated as one molecule in vacuum, in its lowest form found. Molecules are chosen to fill series, and some have never been made.", "series": ["The ions of Ru(CO)L (L neutral), in the gas", "The ions of Ru(dmbd)(CO)ₙ, in the gas"], "method": {"structure": "The lowest form found of the neutral, a singlet, from starts that the learned potential OrbMol-v2 proposed. It was relaxed in ωB97X-D3(BJ), in PySCF.", "cross_section": "The binary-encounter-Bethe (BEB) model of Kim and Rudd (Phys. Rev. A 50, 3954), a formula with no fitted constant, on the binding and kinetic energies of Hartree–Fock orbitals from PySCF 2.15.1. Those are in def2-TZVP. The level with the largest share (64%) of the orbital that ωB97X-D3(BJ)'s ion lacks is moved to ωB97M-V's vertical ionisation energy, as is any that lies above that, and the others keep Hartree–Fock's energies, which are often too deep. The rates depend strongly on those levels, so they're rougher than the peak. It's the total over all the ions that a collision gives, but leaves out excitation followed by autoionisation. Orbitals of like energies are listed together. Atoms beyond Ne have that basis uncontracted, and SBKJC core potentials, after Huo and Kim (Chem. Phys. Lett. 319, 576). Ionisation from those cores is left out.", "on_G₀W₀'s_levels": "The same sum, on ωB97X-D3(BJ)'s orbitals in that basis, with their binding energies from PySCF's G₀W₀ (density-fitted, by analytic continuation), and with no level moved. Each estimates a band of the photoelectron spectrum, without spin–orbit coupling, though beyond about 20 eV a real band often breaks up into satellites. Levels that DFT puts deeper than 40 eV only keep DFT's energies, and are marked so. A level's make-up is Löwdin's, in the free atoms' orbitals.", "dipole_and_polarisability": "ωB97M-V without its VV10 term, in PySCF, with all electrons in x2c-TZVPPall and diffuse functions. The polarisability is the electronic part alone, from the dipole in small static fields."}, "checks_against_measurements": ["On 1 measured peak cross section of a transition metal's compound, BEB on Hartree–Fock's levels is off by 0.30 Å² (2.0%), but that is too few to judge. BEB on G₀W₀'s levels is off by 9.7%.", "The rates, and the cross sections away from the peak, aren't checked.", "On 23 measured first photoelectron bands of transition metals' compounds (mostly closed shells), G₀W₀ is off by a mean of 0.25 eV (2.6%) and at most 0.7 eV, which passes the limit of 5% that was set beforehand. Their deeper levels aren't checked.", "On 16 measured polarisabilities (of hydrides, halides, three metallocenes and OsO4), ωB97M-V is off by a mean of 0.31 Å³ (3.6%), which passes the limit of 6% that was set beforehand, as do its trends. It had no case like this one, so this counts as unchecked."], "vertical_ionisation_energy_eV": {"ωB97M-V": 7.29, "PBE0-D3(BJ)": 7.27, "r²SCAN-D4": 7.28, "B2GP-PLYP-D3(BJ)": 7.44}, "Hartree–Fock_orbitals_[binding_eV,kinetic_eV,electrons]": [[8.5, 41.8, 2], [9.5, 55.7, 2], [9.8, 59.6, 2], [10.1, 41.0, 2], [10.2, 65.0, 2, "moved to the ionisation energy"], [11.5, 34.9, 2], [13.6, 34.6, 4], [14.3, 34.3, 2], [14.7, 28.9, 4], [15.5, 26.1, 2], [16.2, 30.1, 2], [16.5, 46.2, 2], [16.5, 51.8, 2], [16.9, 38.2, 2], [17.0, 44.4, 2], [17.5, 26.6, 2], [18.4, 35.7, 2], [21.1, 68.1, 2], [22.7, 36.4, 2], [24.6, 38.4, 2], [25.9, 35.0, 2], [27.6, 37.2, 2], [30.6, 38.6, 2], [39.9, 77.0, 2], [59.2, 59.4, 6], [86.5, 37.0, 2], [306.0, 436.0, 14], [561.1, 794.4, 2]], "BEB_cross_section_Å²": {"8 eV": 0.116, "10 eV": 0.784, "12 eV": 2.09, "15 eV": 4.26, "20 eV": 8.98, "30 eV": 16.1, "50 eV": 22.2, "70 eV": 23.6, "100 eV": 23.1, "200 eV": 18.6, "500 eV": 11.1, "1000 eV": 6.76}, "its_peak": {"eV": 76, "Å²": 23.7}, "BEB_rate_coefficient_for_Maxwellian_electrons_m³_per_s": {"kT = 2 eV": {"value": 1.1e-15, "with_the_methods'_highest_and_lowest_ionisation_energies": [1.1e-15, 1.1e-15]}, "kT = 3 eV": {"value": 6.7e-15, "with_the_methods'_highest_and_lowest_ionisation_energies": [6.5e-15, 6.7e-15]}, "kT = 5 eV": {"value": 3.6e-14, "with_the_methods'_highest_and_lowest_ionisation_energies": [3.6e-14, 3.6e-14]}, "kT = 10 eV": {"value": 1.7e-13, "with_the_methods'_highest_and_lowest_ionisation_energies": [1.7e-13, 1.7e-13]}}, "on_G₀W₀'s_levels": {"G₀W₀_levels_[binding_eV,kinetic_eV,electrons,make-up]": [[7.5, 56.0, 2, "63% Ru 4d, 20% C 2p"], [7.6, 63.3, 2, "89% Ru 4d"], [8.0, 60.5, 2, "77% Ru 4d"], [8.7, 46.0, 2, "42% Ru 4d, 42% C 2p"], [9.7, 43.1, 2, "65% C 2p, 29% Ru 4d"], [10.8, 34.4, 2, "77% C 2p"], [12.5, 37.2, 2, "75% C 2p, 22% H 1s"], [12.8, 33.0, 2, "62% C 2p, 31% H 1s"], [13.2, 35.6, 2, "73% C 2p, 20% H 1s"], [13.8, 29.8, 4, "59% C 2p, 34% H 1s"], [14.4, 50.5, 6, "48% O 2p, 32% C 2p"], [14.5, 27.3, 2, "62% C 2p, 32% H 1s"], [15.3, 31.3, 4, "64% C 2p"], [16.1, 26.5, 2, "69% C 2p, 22% H 1s"], [16.6, 36.5, 2, "49% C 2p, 25% H 1s"], [17.7, 67.1, 2, "46% O 2p, 24% C 2s"], [20.0, 37.2, 2, "36% C 2p, 35% C 2s"], [21.5, 39.6, 2, "51% C 2s, 29% H 1s"], [22.7, 35.7, 2, "43% C 2s, 27% C 2p"], [23.9, 38.1, 2, "57% C 2s, 20% C 2p"], [26.0, 39.4, 2, "69% C 2s"], [33.2, 78.1, 2, "58% O 2s"], [52.1, 59.8, 6, "98% Ru 4p", "DFT's"], [75.5, 37.3, 2, "95% Ru 4s", "DFT's"], [280.1, 435.5, 14, "99% C 1s", "DFT's"], [524.0, 793.7, 2, "100% O 1s", "DFT's"]], "BEB_cross_section_Å²": {"8 eV": 0.143, "10 eV": 1.34, "12 eV": 2.91, "15 eV": 5.74, "20 eV": 11.6, "30 eV": 19.6, "50 eV": 26.0, "70 eV": 27.3, "100 eV": 26.5, "200 eV": 21.1, "500 eV": 12.4, "1000 eV": 7.56}, "its_peak": {"eV": 73, "Å²": 27.3}, "BEB_rate_coefficient_for_Maxwellian_electrons_m³_per_s": {"kT = 2 eV": 1.6e-15, "kT = 3 eV": 9.2e-15, "kT = 5 eV": 4.7e-14, "kT = 10 eV": 2.1e-13}, "agreement": "Its first level, at 7.54 eV, is 3% above ωB97M-V's vertical ionisation energy without its spin–orbit shift. Its peak is 15% above that on Hartree–Fock's levels, and its rate at kT = 3 eV is 37% above theirs."}, "in_ωB97M-V": {"dipole_moment_D": 3.61, "mean_polarisability_Å³": 18.5}, "atoms_in_ωB97X-D3(BJ)_Å": "Ru 0.000 0.000 0.000; C -0.114 -0.266 -2.032; C 1.023 -1.068 -1.587; C 2.406 -0.784 -2.119; C 0.759 -1.963 -0.527; C 1.830 -2.739 0.200; C -0.613 -1.959 -0.025; H -1.044 -0.765 -2.333; H 0.135 0.574 -2.696; H 3.204 -0.991 -1.393; H 2.599 -1.401 -3.013; H 2.486 0.269 -2.430; H 1.905 -3.757 -0.218; H 1.567 -2.846 1.264; H 2.824 -2.277 0.136; H -0.766 -2.483 0.928; H -1.444 -2.123 -0.722; C -1.659 0.816 0.277; O -2.765 1.142 0.280", "run_times": ["ωB97X-D3(BJ) relaxations of a neutral species, with its vibrations, and its single points in four functionals and with spin–orbit coupling, and its ions at that structure, its Hartree–Fock orbitals and its dipole in small fields, in PySCF (19 atoms): 2,095 s on 8 vCPUs (AMD EPYC).", "ωB97X-D3(BJ) single points of a neutral and its cation, with the neutral's Hartree–Fock orbitals and G0W0 levels, in PySCF (19 atoms): 221 s on 8 vCPUs (AMD EPYC)."]}